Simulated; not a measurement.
{"formula": "Sr2YUS6", "space_group": "P2_1/c", "property": "magnetic ground state among collinear orders", "method": {"name": "r²SCAN+rVV10", "program": "dft", "known_error": "On compounds of Ce, Yb and the actinides in our tests, it told rightly whether a magnet has a net moment or is an antiferromagnet in 29 of 41, and gave moments to 30 of 43 that have no magnetic order. Its competing phases and elements may have used any of our builds. Put on one zero, their energies agreed within 0.13 meV per atom in nine of ten, but about one magnetic run in fifty ended in another state."}, "notes": ["The moments are spins alone, and a site's is that within a sphere whose radius is about 0.4 of its atom's shortest bond.", "A label such as S1 counts that element's sites, in the structure's order.", "The values with spin–orbit coupling rest on a further run, with no atom moved and the spins started along c. All the others leave it out. A small change in an actinide's spin doesn't show that the coupling matters little.", "A partly filled 5f shell has several states in r²SCAN, and a calculation can end in one that is up to 0.1 eV per atom above the lowest, with another gap and another ranking of the magnetic orders.", "The moments on uranium are the spins alone, without the orbital moment, which opposes the spin and is usually as large or larger. The real moments on uranium, and their order, may be quite different, or they may vanish.", "r²SCAN puts the filled 5f levels of uranium too high and the empty ones too low, so the real gap may be much wider than r²SCAN's.", "With spin–orbit coupling a gap in r²SCAN+rVV10 is usually too narrow, so it needn't be nearer the real one than the gap without."], "caution": "Some of these results are doubtful; see the notes after them.", "values": {"magnetic_order": "antiferromagnetic", "kind_of_order_is_decided_in_this_method": true, "net_moment_μB_per_formula_unit": 0.0, "site_moments_μB": {"U": [1.17, -1.17], "S1": [0.04, -0.04], "S2": [0.03, -0.03], "S3": [0.04, -0.04]}, "with_spin_orbit": {"sizes_of_spin_moments_μB": {"U": 1.07}}, "without_it_on_the_same_k_points": {"sizes_of_spin_moments_μB": {"U": 1.17}}, "list_of_orders": [{"order": "the ground state's order (spins opposed in all of the U–U pairs at 6.88 Å, half at 7.13 Å and none at 7.40 Å)", "energy_meV_per_magnetic_atom": -1.4}, {"order": "spins opposed in none of the U–U pairs at 6.88 Å, half at 7.13 Å and all at 7.40 Å", "energy_meV_per_magnetic_atom": -1.1}, {"order": "spins opposed in none of the U–U pairs at 6.88 Å, half at 7.13 Å and none at 7.40 Å", "energy_meV_per_magnetic_atom": -0.7}, {"order": "spins opposed in all of the U–U pairs at 6.88 Å, half at 7.13 Å and all at 7.40 Å", "energy_meV_per_magnetic_atom": -0.4}, {"order": "parallel spins", "energy_meV_per_magnetic_atom": 0}]}, "structure": {"cell": {"a": 6.884, "b": 7.395, "c": 12.166, "beta": 124.3}, "sites": [["Sr", "4e", 0.2218, 0.0821, 0.7493], ["Y", "2a", 0, 0, 0], ["U", "2d", 0.5, 0, 0.5], ["S", "4e", 0.1346, 0.1885, 0.442], ["S", "4e", 0.2577, 0.6988, 0.4394], ["S", "4e", 0.3704, 0.0357, 0.2547]], "relaxed_in": "r²SCAN+rVV10", "starting_structure": "a calculated one from the Alexandria database"}, "ground_state": {"method": "r²SCAN+rVV10", "program": "dft", "energy_above_hull_meV_per_atom": 0}, "notes_on_the_results": {"notes": ["By their coarse meshes of k-points, the list's energies can be several meV off.", "Spins are opposed in all of the U–U pairs at 6.88 Å and in half at 7.13 Å. The spins form alternating (100) layers, 5.7 Å apart. With its spins parallel, the net moment is 1.00 μB per formula unit, which counts the spin outside the spheres too.", "This is the lowest state found from nine collinear starts. The list's distances and energies, per U, are from rougher runs with fewer k-points, on the structure relaxed from parallel spins. With the full k-points, and relaxed only where that promised a gain, this state lies 1.4 meV per U below parallel spins. Relaxing this order promised next to no gain, so its structure is the one to which the parallel start relaxed. The list leaves out further states, from −0.4 up.", "The ground state's band edges weren't searched for again with spin–orbit coupling, so its gap with that may be too wide."]}}